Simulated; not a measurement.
{"formula": "Co2RhSe6", "space_group": "C2/m", "property": "optical response and colour of a metal", "method": {"name": "r²SCAN", "program": "dft", "known_error": "In our tests on 21 metals, its reflectance near 633 nm missed the measured one by 4 percentage points in the median, but by 19 to 28 in copper, TiN and AuAl₂, and in an earlier test by 38 in VN."}, "notes": ["The spectrum is that of independent particles, without local fields or spin–orbit coupling. The free electrons' damping isn't calculated, but taken as 0.1 eV. The transitions between bands are smeared by 0.1 eV, and their lifetimes, which would smooth peaks and dips, are left out.", "A reflectance is a flat surface's at normal incidence, and the colour is that of its mirror reflection in daylight. They and ε are means over polarisations. The film is free-standing and has that mean ε, and the sunlight is AM1.5G. The sphere is far smaller than the wavelength, and a value for a range is a mean over photon energy.", "The lowest plasmon is taken as the first energy at which ε₁ rises through zero with an ε₂ under 2, or under 5 if that zero is sharp. The strongest peak of energy loss can lie far higher. Over 8 eV ε₁ often grazes zero, so the plasmon can be many eV wide, and another zero could have counted. Its energy hasn't been tested against measurement."], "values": {"unscreened_plasma_energy_of_free_electrons_eV": 2.13, "least_unscreened_plasma_energy_over_polarisations_eV": 1.06, "polarisation_of_plasmon_and_onset": "in the direction in which the crystal conducts best", "lowest_plasmon_eV": 21.59, "interband_onset_eV": null, "reflectance_percent": {"450 nm": 51, "550 nm": 54, "633 nm": 53, "650 nm": 52}, "permittivity_at_633_nm": {"ε1": 12, "ε2": 25}, "interband_ε2": {"0.5 eV": 21, "0.75 eV": 16, "1 eV": 22, "1.25 eV": 15, "1.5 eV": 17, "2 eV": 25, "3 eV": 17, "5 eV": 6.5}, "colour_CIELAB": {"L*": 78, "a*": -3, "b*": 3, "C*": 4}, "sunlight_absorbed_by_an_opaque_piece_percent": 50, "daylight_through_a_10_nm_film_percent": 18, "width_of_hyperbolic_range_eV": 0.07, "absorption_of_a_small_sphere_in_water_um2_per_um3": {"400 to 700 nm": 11, "700 to 1350 nm": 3.1}, "mean_interband_ε2_from_800_to_2500_nm": 18}, "structure": {"cell": {"a": 17.998, "b": 3.595, "c": 4.999, "beta": 90.51}, "sites": [["Co", "4i", 0.3399, 0, 0.4823], ["Rh", "2a", 0, 0, 0], ["Se", "4i", 0.125, 0, 0.7933], ["Se", "4i", 0.2153, 0, 0.2761], ["Se", "4i", 0.4548, 0, 0.6985]], "relaxed_in": "r²SCAN", "starting_structure": "a calculated one from the Open Quantum Materials Database"}, "ground_state": {"method": "r²SCAN", "program": "dft", "energy_above_hull_meV_per_atom": 16, "magnetic_order": "none"}, "notes_on_the_results": {"notes": ["The free electrons' plasma energy is 2.13 eV (2.6 at 40° from c, 2.4 along b and 1.1 at 39° from a). The plasmon is given for light polarised in the direction in which the crystal conducts best. That polarisation's ε₁ first rises through zero at 0.38 eV, but with an ε₂ of 56 that is too damped to count as a plasmon. The lowest zero that is sharp, or has little loss, is the plasmon at 21.59 eV.", "Up to 8 eV, the mean ε₂ of the transitions between bands has local peaks of 22 at 1.0 eV and 25 at 2.0 eV. For light polarised in the direction in which the crystal conducts best, the ε₂ of the transitions between bands is already over 1 at 0.3 eV, the lowest energy that is looked at, so no onset is given. A clear window, in which it stays under 1 just above the plasmon, is looked for only where the plasmon lies under 5 eV.", "At 633 nm, by axis, ε is 2.7 + 38i at 44° from c, 15 + 18i along b and 19 + 19i at 43° from a. Depending on the polarisation, the reflectance runs from 47 to 62%, a contrast of 15 points.", "The absorption of a small sphere of it in water has no strong, clear peak between 0.5 and 5 eV, but rises to 83 μm² per μm³ by 5 eV. The sphere's plasmon needs ε₁ near −3.5 and a small ε₂.", "From 0.3 eV, the lowest energy that is looked at, to 0.37 eV the crystal is hyperbolic: ε₁ is negative for one polarisation and positive for another, and in both larger in size than ε₂. The loss matters least at 0.30 eV, where ε is −33 + 23i along b and 27 + 13i at 31° from a. Its upper end is set by the negative ε₁, and just beyond it ε is −14 + 15i along b."]}, "run_times": {"this_property": ["r²SCAN single point with independent-particle optics (9 atoms, 400 k-points, 138 bands, k·p interpolation between the k-points): 3.0 min on 4 vCPUs (AMD EPYC)."]}}